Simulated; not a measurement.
{"formula": "TiNb3Ga2C2", "space_group": "P3m1", "property": "Bader charges", "method": {"name": "r²SCAN, with Bader's analysis of the density", "program": "our DFT code", "known_error": "In our tests on over 100 crystals, our DFT code's and VASP's mean charges of an element differed by 0.01 e in the median, and by about 0.3 e at most, in perchlorates, where our DFT code's match a calculation with all the electrons."}, "notes": ["Sites are numbered by element in the order of the structure's list, and are given only where an element's atoms differ by 0.05 e or more.", "A Bader charge is not an oxidation state: in a salt it's usually smaller, and in an alloy it also counts how the atoms share the space.", "Our own script averages the atoms' charges, and gives any maximum of the density on a bond between two like atoms of a non-metal or metalloid to those atoms.", "Electrons between the atoms, as in an electride, count as an atom's unless the density has a maximum there."], "values": {"mean_charges_e": {"Ti": 1.52, "Nb": 1.26, "Ga": -0.74, "C": -1.91}, "charges_of_unlike_sites_e": {"Ga1": -0.67, "Ga2": -0.81, "C1": -1.86, "C2": -1.96}, "mean_basin_volumes_Å3": {"Ti": 9.7, "Nb": 13.7, "Ga": 19.9, "C": 11.6}}, "structure": {"cell": {"a": 3.109, "c": 13.576}, "sites": [["Ti", "1a", 0, 0, 0], ["Nb", "1a", 0, 0, 0.32], ["Nb", "1b", "1/3", "2/3", 0.5017], ["Nb", "1b", "1/3", "2/3", 0.8242], ["Ga", "1a", 0, 0, 0.6628], ["Ga", "1b", "1/3", "2/3", 0.1586], ["C", "1c", "2/3", "1/3", 0.4107], ["C", "1c", "2/3", "1/3", 0.918]], "relaxed_in": "r²SCAN", "starting_structure": "a calculated one from the Open Quantum Materials Database"}, "ground_state": {"method": "r²SCAN", "program": "our DFT code", "energy_above_hull_meV_per_atom": 0, "magnetic_order": "none"}, "run_times": {"this_property": ["Our DFT code, r²SCAN single point with Bader charges (8 atoms, 972 k-points): 29 s on 4 vCPUs (AMD EPYC)."]}}